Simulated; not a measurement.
{"formula": "Ba2RhSb", "space_group": "Amm2", "property": "orbital make-up of the electronic states", "method": {"name": "r²SCAN+rVV10, with Löwdin's projections of the states", "program": "our DFT code", "known_error": "In our tests on 61 crystals, our DFT code and VASP agreed within 0.05 eV on a centre and 1 point on a share nine times in ten, but another choice of orbitals often changes a share by 10 to 60% of itself, and typically moves a centre by 0.1 eV, or by 0.3 for an early metal's d and 0.7 for a metal's p."}, "notes": ["Our DFT code projects the states on free atoms' orbitals, made orthogonal by Löwdin's method, and our own script averages over energy, so counts and shares are approximate.", "A shell's centre is the mean energy of the middle 80% of its filled states, over all its element's atoms, and its marks are the means around their 10% and 90% points. Its count includes its share of the bonds, so a formally empty shell has one too.", "Energies are from the Fermi level, and states are counted down to −12 eV, or −17 for Ba 5p, Sb 5s and Sb 5p. A shell may have gaps between its marks, so its centre is a mean and needn't be a level. Weight in a distant band can pull a mark far out, and the centre too.", "Densities of states are of both spins, and are converged to about 5%, except beside narrow peaks and in dips. Those at the Fermi level are averaged over about 0.1 eV, so beside a steep edge they take in its tail.", "The rest of the states lies in shells that aren't named, such as most elements' outer s, or in no orbital, as between the atoms. Most metals' empty p shells aren't projected on, so their neighbours' counts and shares take in part of that weight.", "The empty d shell of Ba is projected on for the shares, and not for the counts.", "The d shell of Ba is wide enough to take in part of the neighbours' states, so its weight at the Fermi level can be too high.", "These states are calculated without spin–orbit coupling, which would split Ba 5p and Sb 5p."], "structure": {"cell": {"a": 4.823, "b": 5.018, "c": 11.06}, "sites": [["Ba", "2a", 0, 0, 0], ["Ba", "2b", 0.5, 0, 0.294], ["Rh", "2a", 0, 0, 0.6997], ["Sb", "2b", 0.5, 0, 0.6009]], "relaxed_in": "r²SCAN+rVV10", "starting_structure": "a calculated one from the Alexandria database"}, "values": {"filled_shells": {"Ba 5p": {"electrons_per_atom": 6.0, "centre_eV": -14.12, "lower_mark_eV": -14.5, "upper_mark_eV": -13.8}, "Rh 4d": {"electrons_per_atom": 8.9, "centre_eV": -1.66, "lower_mark_eV": -3.1, "upper_mark_eV": -0.8}, "Sb 5s": {"electrons_per_atom": 1.7, "centre_eV": -9.28, "lower_mark_eV": -10.2, "upper_mark_eV": -7.6}, "Sb 5p": {"electrons_per_atom": 4.4, "centre_eV": -2.6, "lower_mark_eV": -4.1, "upper_mark_eV": -0.7}}, "states_at_the_fermi_level_per_eV_per_atom": 0.26, "mean_states_per_eV_per_atom_in_ranges_from_the_fermi_level": {"−1.5 to 0 eV": 1.01, "−0.3 to 0 eV": 0.21, "0 to 0.3 eV": 0.48, "0 to 1.5 eV": 0.77}, "shares_at_the_fermi_level_percent": {"Ba 5d": 46, "Rh 4d": 22, "Sb 5p": 15, "the rest": 17}, "states_at_the_fermi_level_per_eV_per_atom_of_its_element": {"Ba 5d": 0.24, "Rh 4d": 0.24, "Sb 5s": 0.001, "Sb 5p": 0.15}}, "ground_state": {"method": "r²SCAN+rVV10", "program": "our DFT code", "energy_above_hull_meV_per_atom": 146, "magnetic_order": "none"}, "notes_on_the_results": {"notes": ["Within 1.5 eV of the Fermi level the density of states, per eV and atom and averaged over about 0.1 eV, is highest (2.60) at −1.35 eV. It stays above half of that from −1.88 to −1.07 eV, which reaches beyond those 1.5 eV. Within 1.5 eV of the Fermi level it is lowest (0.19) at −0.10 eV."]}, "run_times": {"this_property": ["Our DFT code, r²SCAN+rVV10 single point with density of states, 2 runs (4 atoms, 8×8×8 k-mesh, 3,150-point k-mesh for the density of states): 31 to 52 s each on 16 vCPUs.", "Of these, the runs added for the analysis of the shells (methods run: r²SCAN+rVV10) used 14 vCPU-minutes.", "Of these, the runs added for the analysis of the Fermi level (methods run: r²SCAN+rVV10) used 8.3 vCPU-minutes.", "A calculation may also rest on runs that weren't added for it."]}}